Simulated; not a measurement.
{"formula": "C12H19Cl3O2", "space_group": "P2_1", "property": "relaxed structure and formation energy", "method": {"name": "r²SCAN+rVV10", "program": "dft", "known_error": "On molecular and organic crystals with hydrogen in our tests, none with a Hubbard U, it put 14 formation energies 0.1 eV per atom below their measured enthalpies, and made volumes 5% too small, on average. Its competing phases and elements may have used any of our builds. Put on one zero, their energies agreed within 0.13 meV per atom in nine of ten, but about one magnetic run in fifty ended in another state."}, "notes": ["The hull is built from a list of measured and predicted phases of these elements, in the same method. Most of those were relaxed by a learned potential and then loosely by DFT, which in a few left the potential's cell as it was.", "The formation energy leaves out zero-point energy, which matters with so much hydrogen.", "The cohesive energy is relative to free atoms, and not to free molecules.", "An organic compound can lie far above the hull and still keep, since its bonds change only over high barriers.", "The groups are judged by their atoms' distances, and leave out bonds to metals.", "A label such as C1 counts that element's sites, in the structure's order.", "The formation energy is relative to graphite, H₂ molecules, O₂ molecules and Cl₂ molecules.", "Our list of phases has no other structure of this formula, so none was compared.", "In a crystal of molecules, the gap in r²SCAN+rVV10 was typically 35 to 45% narrower than by G₀W₀ in our tests."], "values": {"formation_energy_eV_per_atom": -0.266, "energy_above_hull_meV_per_atom": 145, "cohesive_energy_eV_per_atom": 4.34, "band_gap_eV": 4.74, "gap_is_direct": false, "least_direct_gap_eV": 4.76, "density_g_per_cm3": 1.46, "volume_Å3_per_atom": 9.52, "magnetic_order": "none", "covalent_groups_of_non_metals_per_formula_unit": {"C12H19Cl3O2": 1}, "dimensions_of_bonding": 0, "is_polar": true, "nearest_neighbours_Å": {"C–H": 1.09, "C–O": 1.2, "C–C": 1.51, "C–Cl": 1.77}, "neighbours": {"C1, C3, C4 and C8": "2 H at 1.09 to 1.10 Å (106 to 107° apart) and 2 C at 1.51 to 1.53 Å (C–C–C 112°)", "C2": "1 H at 1.09 Å, 1 O at 1.48 Å and 2 C at 1.51 and 1.52 Å", "C5": "2 O at 1.20 and 1.31 Å (128° apart) and 1 C at 1.56 Å", "C6": "1 H at 1.10 Å and 3 C (2 at 1.53 and 1 at 1.56 Å)", "C7, C11 and C12": "3 H at 1.09 to 1.10 Å and 1 C at 1.53 Å", "C9": "4 C (3 at 1.53 and 1 at 1.56 Å)", "C10": "1 C at 1.56 Å and 3 Cl (2 at 1.77 and 1 at 1.79 Å)", "H1, H2, H3, H4, H5, H6, H7, H8, H9, H10, H11, H12, H13, H14, H15, H16, H17, H18 and H19": "1 C at 1.09 to 1.10 Å", "O1": "1 C at 1.20 Å", "O2": "2 C at 1.31 and 1.48 Å (116° apart)", "Cl1, Cl2 and Cl3": "1 C at 1.77 to 1.79 Å"}, "lowest_mixture_of_other_formulas": [{"formula": "CH4", "space_group": "I-43m", "share_of_atoms": 0.417, "formation_energy_eV_per_atom": -0.258, "structure_is_from": "the Materials Project"}, {"formula": "(H3O)Cl", "space_group": "R3m", "share_of_atoms": 0.278, "formation_energy_eV_per_atom": -0.969, "structure_is_from": "the Materials Project"}, {"formula": "C", "share_of_atoms": 0.25}, {"formula": "HCl", "space_group": "Cmc2_1", "share_of_atoms": 0.056, "formation_energy_eV_per_atom": -0.632, "structure_is_from": "the Materials Project"}], "energy_above_that_mixture_meV_per_atom": 145}, "structure": {"cell": {"a": 9.487, "b": 5.862, "c": 12.893, "beta": 107.02}, "sites": [["C", "2a", 0.0145, -0.0026, 0.265], ["C", "2a", 0.0373, 0.3271, 0.8262], ["C", "2a", 0.1094, 0.1203, 0.7927], ["C", "2a", 0.107, 0.5613, 0.6847], ["C", "2a", 0.1587, 0.3826, 0.0134], ["C", "2a", 0.1753, 0.3517, 0.6467], ["C", "2a", 0.2281, 0.5722, 0.494], ["C", "2a", 0.2309, 0.1875, 0.7427], ["C", "2a", 0.2942, 0.4126, 0.59], ["C", "2a", 0.2945, 0.5, 0.0937], ["C", "2a", 0.345, 0.1971, 0.5441], ["C", "2a", 0.4286, 0.528, 0.6676], ["H", "2a", 0.0223, 0.0264, 0.7336], ["H", "2a", 0.0579, 0.1476, 0.2348], ["H", "2a", 0.0516, 0.7795, 0.1406], ["H", "2a", 0.0612, 0.6785, 0.6172], ["H", "2a", 0.1067, 0.9171, 0.3259], ["H", "2a", 0.0862, 0.2639, 0.5851], ["H", "2a", 0.1304, 0.4954, 0.4373], ["H", "2a", 0.1512, 0.0061, 0.8621], ["H", "2a", 0.1964, 0.7369, 0.5197], ["H", "2a", 0.1932, 0.6551, 0.7448], ["H", "2a", 0.2519, 0.1103, 0.4873], ["H", "2a", 0.2763, 0.0329, 0.7177], ["H", "2a", 0.3086, 0.6057, 0.45], ["H", "2a", 0.321, 0.2679, 0.8054], ["H", "2a", 0.4006, 0.0762, 0.6072], ["H", "2a", 0.4003, 0.6897, 0.6985], ["H", "2a", 0.423, 0.244, 0.4999], ["H", "2a", 0.4816, 0.42, 0.7369], ["H", "2a", 0.5109, 0.5642, 0.6256], ["O", "2a", 0.0832, 0.2478, 0.0432], ["O", "2a", 0.1492, 0.4449, 0.9139], ["Cl", "2a", 0.2926, 0.4577, 0.2289], ["Cl", "2a", 0.2983, 0.7963, 0.0677], ["Cl", "2a", 0.4524, 0.3644, 0.0723]], "relaxed_in": "r²SCAN+rVV10", "before_relaxation": {"source": "a measured one from the Crystallography Open Database", "space_group": "P2_1", "cell": {"a": 9.654, "b": 6.026, "c": 13.044, "beta": 107.09}, "sites": [["C", "2a", 0.0061, 0, 0.2639], ["C", "2a", 0.039, 0.3322, 0.8258], ["C", "2a", 0.1057, 0.1264, 0.7932], ["C", "2a", 0.1165, 0.5508, 0.6874], ["C", "2a", 0.1601, 0.377, 0.0117], ["C", "2a", 0.1761, 0.3413, 0.649], ["C", "2a", 0.2259, 0.5341, 0.4917], ["C", "2a", 0.2276, 0.1832, 0.7444], ["C", "2a", 0.2931, 0.3914, 0.591], ["C", "2a", 0.2941, 0.4893, 0.0915], ["C", "2a", 0.3429, 0.1754, 0.553], ["C", "2a", 0.4251, 0.5117, 0.6641], ["H", "2a", 0.0296, 0.0415, 0.7403], ["H", "2a", 0.036, 0.139, 0.2359], ["H", "2a", 0.0461, 0.7906, 0.1493], ["H", "2a", 0.0802, 0.6532, 0.626], ["H", "2a", 0.0907, 0.9422, 0.3206], ["H", "2a", 0.093, 0.2675, 0.5955], ["H", "2a", 0.1436, 0.4551, 0.4434], ["H", "2a", 0.1448, 0.0309, 0.857], ["H", "2a", 0.1924, 0.6749, 0.5136], ["H", "2a", 0.196, 0.6266, 0.7417], ["H", "2a", 0.2592, 0.0981, 0.5053], ["H", "2a", 0.2641, 0.0448, 0.7206], ["H", "2a", 0.2987, 0.5636, 0.4545], ["H", "2a", 0.3087, 0.2527, 0.8], ["H", "2a", 0.3882, 0.0812, 0.615], ["H", "2a", 0.3939, 0.6506, 0.6896], ["H", "2a", 0.4133, 0.2076, 0.514], ["H", "2a", 0.472, 0.417, 0.7256], ["H", "2a", 0.4939, 0.5446, 0.6239], ["O", "2a", 0.0861, 0.2454, 0.0394], ["O", "2a", 0.1504, 0.4431, 0.9132], ["Cl", "2a", 0.2904, 0.4448, 0.2243], ["Cl", "2a", 0.2985, 0.7762, 0.0677], ["Cl", "2a", 0.4491, 0.359, 0.0718]]}}, "measured": ["Measured at 130 K: a = 9.654 Å, b = 6.026 Å, c = 13.044 Å and β = 107.09° (Spiniello and White, Organic & Biomolecular Chemistry, 2003; COD 7151444). The relaxed volume is 5.5% smaller. In the measured cell, the relaxed fractional coordinates put every atom but H within 0.18 Å of its measured place, and every H within 0.33 Å. A measured place of H is often rough, above all where it was found with X-rays, which hardly see H and put it too near the atom that it is bonded to."], "notes_on_the_results": {"notes": ["DFT reaches this structure both by itself and after a learned potential has taken the relaxation's first steps. No distortion of lower symmetry was looked for, except any that an order of spins or orbitals brings, so the crystal may be unstable against one.", "Its volume ends 5% smaller than in the measured structure from which it began. The calculation leaves out thermal and zero-point expansion.", "The strongest bonds, judged by their lengths, form separate C₁₂H₁₉O₂Cl₃ groups, and the shortest contact between those is H–H at 2.17 Å. Between atoms other than H it is O–O at 3.01 Å.", "No moments survive from a start with parallel spins.", "The band gap is indirect, from a point near k = (0, 0.3, 0.5) to a point near k = (0.49, 0.26, −0.04). The least direct gap lies at a point near k = (0.5, 0.25, 0). Here k is in the reciprocal axes of the conventional cell."]}, "run_times": {"relaxation_and_ground_state": ["The learned potential PET-MAD, first guess at the structure, which DFT may not use (72 atoms): 22 s on 4 vCPUs (Intel Xeon).", "r²SCAN+rVV10 single point, 2 runs (72 atoms, spin-polarised): 27 s (12 k-points) and 44 s (18 k-points) on 16 vCPUs (Intel Xeon).", "r²SCAN+rVV10 relaxation, 3 runs (72 atoms): from 30 s (12 k-points, 9 steps) to 62 s (12 k-points, 13 steps) on 16 vCPUs (Intel Xeon), summing to 2.2 min.", "r²SCAN+rVV10 single point with band energies, 3 runs (72 atoms, 18 k-points): from 19 s (bands at 15 k-points) to 72 s (bands at 68 k-points) on 16 vCPUs (Intel Xeon), summing to 2.6 min.", "Together these used 98 vCPU-minutes."]}}